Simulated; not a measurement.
{"formula": "KSn3As3", "space_group": "Pnma", "property": "Bader charges", "method": {"name": "r²SCAN+rVV10, with Bader's analysis of the density", "program": "our DFT code", "known_error": "In our tests on over 100 crystals, our DFT code's and VASP's mean charges of an element differed by 0.01 e in the median, and by about 0.3 e at most, in perchlorates, where our DFT code's match a calculation with all the electrons."}, "notes": ["Sites are numbered by element in the order of the structure's list, and are given only where an element's atoms differ by 0.05 e or more.", "A Bader charge is not an oxidation state: in a salt it's usually smaller, and in an alloy it also counts how the atoms share the space.", "Our own script averages the atoms' charges, and gives any maximum of the density on a bond between two like atoms of a non-metal or metalloid to those atoms.", "The values leave out spin–orbit coupling."], "caution": "The crystal's structure or ground state is in some doubt; see the notes after the results.", "structure": {"cell": {"a": 10.279, "b": 4.1, "c": 19.242}, "sites": [["K", "4c", 0.2182, 0.25, 0.0426], ["Sn", "4c", 0.0145, 0.25, 0.6212], ["Sn", "4c", 0.3323, 0.25, 0.3516], ["Sn", "4c", 0.3874, 0.25, 0.7414], ["As", "4c", 0.0126, 0.25, 0.8806], ["As", "4c", 0.13, 0.25, 0.4321], ["As", "4c", 0.2762, 0.25, 0.2186]], "relaxed_in": "r²SCAN+rVV10", "starting_structure": "a calculated one from the Materials Project"}, "values": {"mean_charges_e": {"K": 0.79, "Sn": 0.54, "As": -0.81}, "charges_of_unlike_sites_e": {"Sn1": 0.38, "Sn2": 0.74, "Sn3": 0.5, "As1": -0.85, "As2": -0.87, "As3": -0.7}, "mean_basin_volumes_Å3": {"K": 22.3, "Sn": 26.8, "As": 33.3}}, "ground_state": {"method": "r²SCAN+rVV10", "program": "our DFT code", "energy_above_hull_meV_per_atom": 0, "magnetic_order": "none"}, "notes_on_the_results": {"notes": ["The remaining notes are on the crystal's structure and ground state.", "At its size, the gap in r²SCAN+rVV10 is typically 20 to 40% too narrow, by our tests, and can be under half the real one."]}, "run_times": {"this_property": ["Our DFT code, r²SCAN+rVV10 single point with Bader charges (28 atoms, 48 k-points): 38 s on 16 vCPUs (AMD EPYC)."]}}